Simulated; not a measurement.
{"formula": "NaLi4TaO5", "space_group": "C2/m", "property": "refractive index and optical absorption", "method": {"name": "r²SCAN by independent particles, moved to HSE06's gap, without excitons, local fields, phonons or spin–orbit coupling", "program": "dft", "known_error": "In our tests on 54 crystals with direct gaps over 1.2 eV, it missed the refractive index measured below the gap by 3% on average, while Abbe numbers were about a quarter too high, and absorption near the edge was often only half the measured."}, "notes": ["The onsets share the error of HSE06's gap. In our tests on 35 oxides of early transition metals to which it gave over 4 eV, HSE06's gap was always wider than the measured one, mostly an edge of absorption, by 1.0 eV on average.", "The remaining notes are on the crystal's structure and ground state.", "In a wide-gap oxide of Ti, V, Nb, Ta, Mo or W, the gap in r²SCAN is typically 0 to 15% below the measured edge of absorption, by our tests."], "caution": "Some of these results are doubtful; see the notes after them.", "structure": {"cell": {"a": 9.861, "b": 3.965, "c": 6.149, "beta": 108.58}, "sites": [["Na", "2a", 0, 0, 0], ["Li", "4i", 0.2855, 0, 0.1661], ["Li", "4i", 0.3038, 0, 0.6296], ["Ta", "2c", 0, 0, 0.5], ["O", "2d", 0, 0.5, 0.5], ["O", "4i", 0.1489, 0, 0.345], ["O", "4i", 0.1586, 0, 0.8026]], "relaxed_in": "r²SCAN", "starting_structure": "a calculated one, made by putting other elements into a structure from the Materials Project or the Crystallography Open Database and relaxing it with the learned potential PET-OMat"}, "values": {"refractive_index_at_long_wavelengths": 1.81, "electronic_permittivity": 3.28, "refractive_index_at_589_nm": 1.84, "refractive_index_at_589_nm_by_polarisation": {"along b": 1.83, "at 29° from c": 1.84, "at 48° from a": 1.86}, "birefringence_at_long_wavelengths": 0.034, "birefringence_at_589_nm": 0.036, "abbe_number": 34, "onset_of_direct_absorption_at_1_per_μm_eV": 5.5, "onset_above_band_gap_eV": 0.15, "onset_of_direct_absorption_at_10_per_μm_eV": 5.86, "direct_absorption_at_589_nm_per_μm": 0, "efficiency_of_an_ideal_solar_cell_0.5_μm_thick_by_direct_absorption_percent": 0.0}, "ground_state": {"method": "r²SCAN", "program": "dft", "energy_above_hull_meV_per_atom": 33, "magnetic_order": "none"}, "notes_on_the_results": {"notes": ["Every transition is moved up by 1.07 eV, which makes the least direct gap 5.44 eV, as in HSE06. The band gap in HSE06 is 5.35 eV, and without phonons nothing is absorbed between the two.", "The transition across r²SCAN's least direct gap, at Γ, is weak: its Kane energy 2|p|²/m is 0.45 eV, as a mean over polarisations. That is summed over the 2 transitions within about 0.03 eV of the lowest. The first transition at that point whose mean Kane energy is 1 eV or more lies 0.25 eV higher.", "Some polarisation reaches 1 per μm at 5.45 eV, and at 5.68 eV all of them do, a spread of 0.22 eV. The first polarisation lies along b and the last perpendicular to the bc plane, 90° apart.", "Up to 12 eV, the mean ε₂, smoothed by 0.1 eV, has a peak of 6.4 at 6.8 eV.", "Spin–orbit coupling, which is left out, narrows the least direct gap by 0.10 eV, and may move the onsets by as much."]}, "run_times": {"this_property": ["HSE06 single point with band energies (11 atoms, 50 k-points, bands at 6 k-points): 12 s on 16 vCPUs (Intel Xeon).", "r²SCAN single point with independent-particle optics (11 atoms, 180 k-points, 90-point k-mesh for the optics, 65 bands, k·p interpolation between the k-points): 44 s on 4 vCPUs (Intel Xeon).", "r²SCAN single point with independent-particle optics (11 atoms, 180 k-points, 1 k-point for the optics, 23 empty bands): 17 s on 4 vCPUs (Intel Xeon).", "Together these used 7.3 vCPU-minutes."]}}